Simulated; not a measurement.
{"formula": "Sc3Au2In2", "space_group": "Cmmm", "property": "magnetic ground state among collinear orders", "method": {"name": "r²SCAN", "program": "dft", "known_error": "On metals with no moment on V to Ni or in an f shell in our tests, it told rightly whether a magnet has a net moment or is an antiferromagnet in 4 of 7, gave moments to 7 of 18 that have no magnetic order, and made weak magnets' moments several times too large. Its competing phases and elements may have used any of our builds. Put on one zero, their energies agreed within 0.13 meV per atom in nine of ten, but about one magnetic run in fifty ended in another state."}, "notes": ["The moments are spins alone, and a site's is that within a sphere whose radius is about 0.4 of its atom's shortest bond.", "A label such as Sc1 counts that element's sites, in the structure's order.", "The values with spin–orbit coupling rest on a further run, with no atom moved and the spins started along c. All the others leave it out.", "r²SCAN can give a metal moments that are too large, or that the real one lacks, and can choose the wrong order."], "caution": "Some of these results are doubtful; see the notes after them.", "structure": {"cell": {"a": 4.314, "b": 21.087, "c": 3.228}, "sites": [["Sc", "2a", 0, 0, 0], ["Sc", "4i", 0, 0.162, 0], ["Au", "4j", 0, 0.2898, 0.5], ["In", "4j", 0, 0.4229, 0.5]], "relaxed_in": "r²SCAN", "starting_structure": "a calculated one from the Alexandria database"}, "values": {"magnetic_order": "antiferromagnetic", "kind_of_order_is_decided_in_this_method": true, "net_moment_μB_per_formula_unit": 0.0, "site_moments_μB": {"Sc1": [0.36, -0.36], "Sc2": [0.05, -0.05]}, "with_spin_orbit": {"sizes_of_spin_moments_μB": {"Sc": {"from": 0.05, "to": 0.36}}}, "without_it_on_the_same_k_points": {"sizes_of_spin_moments_μB": {"Sc": {"from": 0.06, "to": 0.36}}}, "list_of_orders": [{"order": "the ground state's order (spins opposed in none of the Sc1–Sc1 pairs at 3.22 Å, all at 4.33 Å and half at 10.75 Å)", "energy_meV_per_magnetic_atom": -11.5}, {"order": "parallel spins", "energy_meV_per_magnetic_atom": 0}, {"order": "spins opposed in none of the Sc1–Sc1 pairs at 3.22 Å, none at 4.33 Å and all at 10.75 Å", "energy_meV_per_magnetic_atom": 0.8}, {"order": "spins opposed in half of the Sc1–Sc1 pairs at 3.22 Å, all at 4.33 Å and half at 10.75 Å (0.3 μB on Sc)", "energy_meV_per_magnetic_atom": 28}]}, "ground_state": {"method": "r²SCAN", "program": "dft", "energy_above_hull_meV_per_atom": 87}, "notes_on_the_results": {"notes": ["By their coarse meshes of k-points, the list's energies can be several meV off.", "Spins are parallel out to 3.23 Å, and opposed in all of the Sc1–Sc1 pairs at 4.31 Å and in all at 5.39 Å. The spins form alternating (110) layers, 4.2 Å apart.", "This is the lowest state found from eight collinear starts. The list's distances and energies, per magnetic atom, are from rougher runs with fewer k-points, on the structure relaxed from parallel spins. With the two compared states relaxed and with the full k-points, this state lies 7.5 meV per magnetic atom below parallel spins. The list leaves out the state without moments, which lies at +38. The atoms that count as magnetic here are 1/3 of the Sc."]}}